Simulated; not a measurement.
{"formula": "SrBiNbO6", "space_group": "P-31c", "property": "relaxed structure and formation energy", "method": {"name": "r²SCAN", "program": "dft", "known_error": "On oxides and halides in our tests, it missed measured formation enthalpies by 0.07 eV per atom and volumes by 1% on average. Its competing phases and elements may have used any of our builds. Put on one zero, their energies agreed within 0.13 meV per atom in nine of ten, but about one magnetic run in fifty ended in another state."}, "notes": ["A learned potential took the relaxation's first steps, and DFT finished it. No distortion of lower symmetry was looked for, except any that an order of spins or orbitals brings, so the crystal may be unstable against one.", "The values with spin–orbit coupling rest on a further run, with no atom moved. All the others leave it out. In our tests on four compounds of Pb, formation energies lay 0.12 eV per atom below measured enthalpies on average without the coupling, and 0.03 below with it.", "The hull is built from a list of measured and predicted phases of these elements, in the same method. Most of those were relaxed by a learned potential and then loosely by DFT, which in a few left the potential's cell as it was.", "In our tests the cohesive energies of 22 transition metals missed by 0.4 eV per atom on average, and a compound carries its elements' errors in proportion.", "Without spin–orbit coupling, which lowers free atoms of Tl, Pb, Bi and Po, the cohesive energy is too high.", "The formation energy is relative to fcc Sr (ferromagnetic in r²SCAN, unlike the real metal; the moments lower that metal by about 8 meV per Sr atom), rhombohedral Bi, bcc Nb and O₂ molecules.", "Our list of phases has no other structure of this formula, so none was compared.", "The gap in r²SCAN is typically 20 to 30% too narrow, by our tests."], "values": {"formation_energy_eV_per_atom": -2.243, "energy_above_hull_meV_per_atom": 87, "cohesive_energy_eV_per_atom": 5.31, "band_gap_eV": 2.08, "gap_is_direct": false, "least_direct_gap_eV": 2.19, "density_g_per_cm3": 5.86, "volume_Å3_per_atom": 15.29, "magnetic_order": "none", "formation_energy_with_spin_orbit_eV_per_atom": -2.192, "band_gap_with_spin_orbit_eV": 2.1, "least_direct_gap_with_spin_orbit_eV": 2.21, "dimensions_of_bonding": 3, "is_polar": false, "nearest_neighbours_Å": {"Nb–O": 2.0, "Bi–O": 2.1, "Sr–O": 2.57}, "neighbours": {"Sr": "6 O at 2.57 Å [SrO₆ octahedron]", "Bi": "6 O at 2.10 Å [BiO₆ octahedron, angles 77 to 97°]", "Nb": "6 O at 2.00 Å [NbO₆ octahedron, angles 82 to 97°]", "O": "1 Nb at 2.00 Å, 1 Bi at 2.10 Å (Nb–O–Bi 101°) and 1 Sr at 2.57 Å"}, "shortest_distances_of_other_pairs_Å": {"Bi–Nb": 3.16}, "lowest_mixture_of_other_formulas": [{"formula": "SrBi2Nb2O9", "space_group": "Cmc2_1", "share_of_atoms": 0.518, "formation_energy_eV_per_atom": -2.495, "structure_is_from": "the Materials Project"}, {"formula": "Sr2Bi2O7", "space_group": "Imma", "share_of_atoms": 0.204, "formation_energy_eV_per_atom": -1.875, "structure_is_by_analogy": true}, {"formula": "Sr2Nb2O7", "space_group": "Cmc2_1", "share_of_atoms": 0.204, "formation_energy_eV_per_atom": -3.201, "structure_is_from": "the Materials Project"}, {"formula": "O2", "space_group": "C2/m", "share_of_atoms": 0.074, "formation_energy_eV_per_atom": -0.028, "structure_is_from": "the Materials Project"}], "energy_above_that_mixture_meV_per_atom": 87}, "structure": {"cell": {"a": 5.479, "c": 10.586}, "sites": [["Sr", "2b", 0, 0, 0], ["Bi", "2c", "1/3", "2/3", 0.25], ["Nb", "2d", "2/3", "1/3", 0.25], ["O", "12i", 0.0139, 0.386, 0.6436]], "relaxed_in": "r²SCAN", "before_relaxation": {"source": "a calculated one from the Alexandria database", "space_group": "P-31c", "cell": {"a": 5.562, "c": 10.728}, "sites": [["Sr", "2b", 0, 0, 0], ["Bi", "2c", "1/3", "2/3", 0.25], ["Nb", "2d", "2/3", "1/3", 0.25], ["O", "12i", 0.0154, 0.3856, 0.6429]]}}, "notes_on_the_results": {"notes": ["Through its 6 O, Sr shares corners with 6 Bi and 6 Nb. Through its 6 O, Bi shares edges with 3 Nb, and corners with 6 Sr. Through its 6 O, Nb shares edges with 3 Bi, and corners with 6 Sr.", "No moments survive from a start with parallel spins.", "The band gap is indirect, from a point near k = (0.65, −0.31, 0.48) to Γ. The least direct gap lies at Γ. Here k is in the reciprocal axes of the conventional cell."]}, "run_times": {"relaxation_and_ground_state": ["The learned potential PET-MAD, first guess at the structure, which DFT may not use (18 atoms): 12 s on 4 vCPUs (AMD EPYC).", "r²SCAN single point, 3 runs (18 atoms): from 10 s (32 k-points) to 18 s (196 k-points) on 4 vCPUs (AMD EPYC), summing to 43 s.", "r²SCAN relaxation (18 atoms, 48 k-points, 5 steps): 16 s on 4 vCPUs (AMD EPYC).", "r²SCAN single point with band energies, 2 runs (18 atoms, 48 k-points): 14 s (bands at 15 k-points) and 19 s (bands at 36 k-points) on 4 vCPUs (AMD EPYC).", "r²SCAN+SOC single point with band energies (18 atoms, 32 k-points, bands at 10 k-points): 9 s on 16 vCPUs (AMD EPYC).", "Together these used 9.3 vCPU-minutes."]}}